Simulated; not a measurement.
{"formula": "Mg2SeS", "space_group": "P3m1", "property": "phonon spectrum", "method": {"name": "harmonic phonons by finite displacements in r²SCAN", "program": "The DFT code for the forces and phonopy 4.13 for the interpolation, with our own scripts for the force constants and sums", "known_error": "In our tests of r²SCAN on insulators without moments, the highest optical frequency at Γ, without any longitudinal shift, was typically 1.3% from the measured one (91 crystals) and the entropy at 298 K 1.2% (62), with nine in ten within about 6 and 4%, but one soft polar mode was 30% too low."}, "notes": ["The force constants are from frozen waves at 8 distinct wavevectors, on a superlattice that is at least 13 Å across.", "The LO–TO splitting is from Born charges and ε∞ found by perturbation theory with r²SCAN.", "The optical frequencies at Γ are without the shift of the longitudinal modes.", "The sums over the modes are given whether or not the crystal survives to each temperature, and leave out anharmonicity and thermal expansion.", "An instability between the calculated wavevectors could be missed, as could a weak one to a uniform strain.", "The Debye temperature is that of a Debye spectrum with the same mean frequency, and can lie far from the usual one, which rests on the sound waves.", "The dispersion's lines are in the reciprocal axes of the conventional cell, and run from Γ up to the wave that doubles the primitive cell. A point with * is interpolated, which is least sure for the lowest branches, and can make a real mode imaginary. At ζ = 0 the longitudinal modes have their shift for that direction.", "The remaining notes are on the crystal's structure and ground state.", "The gap in r²SCAN is typically 20 to 30% too narrow, by our tests."], "structure": {"cell": {"a": 4.123, "c": 6.64}, "sites": [["Mg", "1a", 0, 0, 0], ["Mg", "1b", "1/3", "2/3", 0.4769], ["Se", "1a", 0, 0, 0.6111], ["S", "1b", "1/3", "2/3", 0.1073]], "relaxed_in": "r²SCAN", "starting_structure": "a calculated one from the Open Quantum Materials Database"}, "values": {"has_imaginary_modes": false, "highest_frequency_cm-1": 396, "optical_frequencies_at_gamma_cm-1": [76, 76, 216, 280, 288, 288, 315, 315, 334], "highest_longitudinal_frequency_at_gamma_cm-1": 396, "frequencies_at_zone_boundary_cm-1": {"A": [47, 47, 67, 67, 116, 162, 288, 288, 314, 314, 327, 389], "M": [64, 100, 117, 130, 190, 223, 286, 286, 308, 308, 323, 330], "L": [74, 75, 96, 116, 198, 242, 285, 287, 307, 309, 327, 344]}, "dispersion_cm-1": {"(ζ, 0, 0)": {"ζ = 0": [0, 0, 0, 76, 77, 216, 280, 288, 294, 315, 334, 390], "ζ = 1/8*": [29, 32, 61, 85, 104, 212, 275, 287, 299, 315, 331, 385], "ζ = 1/4*": [53, 60, 101, 107, 154, 207, 268, 287, 304, 313, 325, 372], "ζ = 3/8*": [62, 87, 113, 130, 182, 217, 272, 286, 306, 310, 323, 349], "ζ = 1/2": [64, 100, 117, 130, 190, 223, 286, 286, 308, 308, 323, 330]}, "(ζ, ζ, 0)": {"ζ = 0": [0, 0, 0, 76, 77, 216, 280, 288, 294, 315, 334, 390], "ζ = 1/6": [68, 69, 110, 120, 160, 207, 266, 287, 304, 312, 324, 366], "ζ = 1/4*": [93, 97, 125, 150, 180, 215, 273, 290, 298, 312, 322, 334], "ζ = 1/3": [108, 108, 123, 171, 184, 216, 278, 294, 295, 308, 317, 322], "ζ = 1/2": [64, 100, 117, 130, 190, 223, 286, 286, 308, 308, 323, 330]}, "(0, 0, ζ)": {"ζ = 0": [0, 0, 0, 76, 76, 219, 288, 288, 305, 315, 315, 396], "ζ = 1/8*": [16, 16, 35, 76, 76, 212, 288, 288, 309, 315, 315, 395], "ζ = 1/4*": [30, 30, 69, 73, 73, 196, 288, 288, 314, 314, 317, 393], "ζ = 3/8*": [42, 42, 69, 69, 100, 175, 288, 288, 314, 314, 324, 390], "ζ = 1/2": [47, 47, 67, 67, 116, 162, 288, 288, 314, 314, 327, 389]}}, "density_of_states": {"bin_width_cm-1": 20, "percent_of_modes": [0, 1, 2, 9, 8, 8, 5, 2, 3, 6, 3, 3, 0, 6, 11, 17, 9, 4, 2, 1]}, "mean_frequency_cm-1": 218, "mean_frequency_by_element_cm-1": {"Mg": 252, "Se": 138, "S": 230}, "debye_temperature_of_the_mean_frequency_K": 419, "widest_gap_cm-1": 24, "branch_groups": [{"branches": 6, "range_cm-1": [0, 242], "kinetic_energy_percent": {"Se": 42, "Mg": 32, "S": 26}}, {"branches": 6, "range_cm-1": [266, 396], "kinetic_energy_percent": {"Mg": 68, "S": 24}}], "zero_point_energy_meV_per_atom": 40.6, "vibrational_free_energy_meV_per_atom": {"50 K": 40, "100 K": 37, "200 K": 22, "298 K": -3, "600 K": -122, "1000 K": -337}, "vibrational_entropy_J_per_K_mol_atoms": {"50 K": 2.9, "100 K": 8.9, "200 K": 20.2, "298 K": 28.7, "600 K": 45.2, "1000 K": 57.7}, "isochoric_heat_capacity_J_per_K_mol_atoms": {"50 K": 5.5, "100 K": 12.4, "200 K": 19.9, "298 K": 22.4, "600 K": 24.3, "1000 K": 24.7}, "isochoric_specific_heat_at_298_K_J_per_g_K": 0.561, "mean_on_site_force_constant_N_per_m": {"Mg": 103, "Se": 119, "S": 117}, "rms_displacement_along_one_axis_at_298_K_Å": {"Mg": 0.117, "Se": 0.111, "S": 0.107}, "rms_displacement_along_one_axis_at_0_K_Å": {"Mg": 0.06, "Se": 0.046, "S": 0.055}, "rms_displacement_by_axis_at_298_K_Å": {"Mg": {"c": 0.123, "perpendicular to c": 0.115}, "Se": {"c": 0.115, "perpendicular to c": 0.109}, "S": {"c": 0.112, "perpendicular to c": 0.105}}}, "ground_state": {"method": "r²SCAN", "program": "dft", "energy_above_hull_meV_per_atom": 21, "magnetic_order": "none"}, "notes_on_the_results": {"notes": ["The zone's boundary is listed only where a wave doubles the cell. The softest mode there has 74% of its kinetic energy on Se and 23% on Mg, and moves the atoms mostly perpendicular to c."]}, "run_times": {"this_property": ["r²SCAN single point, 33 runs: from 9 s (4 atoms, 144 k-points) to 36 s (8 atoms, 72 k-points) on 4 vCPUs (AMD EPYC), summing to 10 min.", "r²SCAN single point, 14 runs (24 atoms, 24 k-points): 12 to 20 s each on 16 vCPUs (AMD EPYC), summing to 3.6 min.", "r²SCAN DFPT permittivity and Born charges with their ground state (4 atoms, 144 k-points, further k-points of its own for the field's response): 18 s on 4 vCPUs (AMD EPYC).", "phonopy, phonon spectrum and thermal properties from given force constants (4 atoms): 3 s on 4 vCPUs (AMD EPYC).", "phonopy, phonon density of states from given force constants (4 atoms): 2 s on 4 vCPUs (AMD EPYC).", "phonopy, phonon dispersion from given force constants (4 atoms): 2 s on 4 vCPUs (AMD EPYC).", "Together these used 1.7 vCPU-hours."]}}